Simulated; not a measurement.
{"fragment": "CH3CHI", "formula": "C2H4I", "covered_by": "chd*, 3 in the cell, or 1.9 a nm²", "abbreviations": {"chd": "1,3-cyclohexadiene, C6H8"}, "face": "Ru(0001)", "about": "Part of a network of reactions for the thermal atomic layer deposition of Ru on itself. The slab was cut from the crystal at rev-vdW-DF2's lattice (a = 2.711, c = 4.276 Å), and is 6.4 Å thick, with its lowest 50% of atoms held. In rev-vdW-DF2's tests of this slab with Cl, CO and an adatom, a finer k-mesh than the energies' moved an energy of adsorption by up to 0.01 eV (0.5%), a wider cell (where the site was the same) by 0.01 eV (0.6%), and more held layers by 0.07 eV (3.3%), where the percentages are of those energies' mean size.", "method": "Plane-wave PAW DFT in our DFT code. rev-vdW-DF2 made the structures and vibrations, from starts that learned potentials proposed, and r²SCAN+rVV10, optB88-vdW and RPBE are single points on those structures. optB88-vdW is close kin to rev-vdW-DF2, so their agreement shows little. RPBE has no dispersion, so it binds large fragments too weakly, to the slab and to each other. A star marks what is adsorbed. Energies are electronic, with no zero-point energy unless they say so. PET-MAD ran with D3 dispersion. The slab is Ru100, with its lowest 50 atoms held, in a cell of 1.59 nm² by 25 Å, with a dipole correction. Its k-mesh is 2×2 shifted for structures and 3×3 shifted for energies, which are extrapolated from a Gaussian smearing of 0.2 eV. Each energy had a search for lower electronic states. rev-vdW-DF2's also tested for a magnet, and the other methods have spin only where it found one. In a bond or a structure the slab's atoms are marked (s) and the layer's (l), and z is from the slab's highest atom under the layer alone. Atoms count as bonded within 1.22 times the sum of their covalent radii plus 0.1 Å, and hollows of different stacking aren't told apart. Wavenumbers are with the slab held still, so by the reduced mass the stretch of a bond to one of its atoms is too low, by up to about half where that atom is much the lighter. The layer is held still too, so the stretch of a heavy atom's bond to one of its light atoms can be several times too low. The layer's copies are spectators, and whatever the equation names is added to them. Every structure has that same count, which stay whole on the slab but are arranged anew, and its energy is taken against the layer alone, as its own search arranged it, which needn't be the lowest way. What is added can squeeze the spectators into the rest of a small cell, which can cost more than on a wide face at this coverage. Only a metal atom that is added, bare or in a complex, may bond to spectators, and not if one of its ligands is their like. Any other bond to one counts as another species, and so as another step. Whether such a layer would form, or last at a process's temperature, isn't tested here.", "the_layer_alone_in_rev-vdW-DF2": {"copies_by_their_bonds": {"C to 1 Ru (×3); C to 2 Ru; H to 1 Ru": 3}}, "known_errors": ["Against 9 binding energies of H, O and small molecules on Ru, Rh and Ir, derived from measurements, the mean absolute error was 0.33 eV (29% of the mean size) in rev-vdW-DF2, 0.49 (43%) in r²SCAN+rVV10, 0.33 (29%) in optB88-vdW and 0.29 (25%) in RPBE. In rev-vdW-DF2, all of them were too strong. RPBE's error is mostly that of NH₃ and two alkanes, which it binds too weakly or not at all. In rev-vdW-DF2, 7 differences between them of over 0.2 eV (0.61 on average) were 25% off, and 100% had the right sign. So rev-vdW-DF2 missed our pass mark (0.2 eV and 25%, with differences under 50% off and 85% right in sign). Trends between faces are barely tested. No measured case had a halogen, a precursor or a large ligand, or was on Mo or a compound.", "That check is of clean faces. Among spectators only two values were checked, water's binding among O on Ru and CO's barrier to burning among O on Rh (with 0.44 of a layer, against the measured 0.5), and the mean absolute error was 0.18 eV (20% of the mean size) in rev-vdW-DF2, 0.33 (37%) in r²SCAN+rVV10, 0.18 (21%) in optB88-vdW and 0.27 (30%) in RPBE. These are too few for a pass.", "A lower arrangement may exist. A fragment that is no step's reactant has seldom had such a start.", "Of 161 random states and tops on covered faces, a search twice as long from another seed found one lower by over 0.1 eV for 29 (18%), by 1.12 eV at most, and only a higher one for 25. It found one for 1 of the 2 that had none.", "In 14 random cases with no spin in the narrower cells, VASP's r²SCAN+rVV10 gave the saddles' heights over their two ends within 0.008 eV of this program's on average (1.0% of their mean size), and 0.04 eV at worst."], "search": "The learned potential PET-MAD relaxed 73 starts, and then 32 changes to the lowest. Some were set aside, as it broke up (35 starts); a spectator broke up (1 start). Another learned potential relaxed the lowest again. DFT relaxed 4 of the proposed structures.", "reaction": "2 CH4(g) + HI(g) → CH3CHI* + 2.5 H2(g)", "its_energy_eV": {"covered": {"rev-vdW-DF2": 2.05, "r²SCAN+rVV10": 2.31, "optB88-vdW": 1.95, "RPBE": 3.61, "range": "1.66 eV, 67% of their mean size (0.36 eV without RPBE)", "signs": "agree"}, "clean": {"rev-vdW-DF2": 1.88, "r²SCAN+rVV10": 1.93, "optB88-vdW": 2.0, "RPBE": 3.33}}, "rise_from_the_clean_face_eV": {"rev-vdW-DF2": 0.17, "r²SCAN+rVV10": 0.38, "optB88-vdW": -0.05, "RPBE": 0.28, "range": "0.43 eV, 195% of their mean size (0.43 eV without RPBE)", "signs": "differ"}, "in_rev-vdW-DF2": {"bonded": "H to 1 Ru; I to 3 Ru", "bonded_on_the_clean_face": "C to 1 Ru; H to 1 Ru (×2); I to 3 Ru", "bonds_to_the_slab_Å": {"H2–Ru(s)": [1.97], "I7–Ru(s)": [2.77, 2.8, 3.04]}, "own_bonds_Å": {"C1–H2": 1.22, "C1–H3": 1.1, "C1–H4": 1.1, "C1–C5": 1.44, "C5–H6": 1.1, "C5–I7": 2.17}, "bader_charge_e": -0.11, "bader_charges_e": {"C1": -0.01, "H2": -0.03, "H3": 0.03, "H4": 0.02, "C5": -0.3, "H6": 0.03, "I7": 0.15}, "work_function_eV": {"the_layer_alone": 3.68, "with_it": 4.01}, "wavenumbers_cm-1": "47 57 80 97 137 157 277 386 442 597 840 926 1064 1142 1167 1269 1392 1746 2938 2998 3017", "to_the_nearest_spectators_Å": ["H4–H(l) 2.49", "H3–H(l) 2.69", "I7–H(l) 3.31"], "structure_Å": "C1 0.00 0.00 2.94; H2 -0.02 0.46 1.81; H3 0.65 0.72 3.47; H4 0.51 -0.96 2.80; C5 -1.32 -0.08 3.51; H6 -1.85 0.85 3.75; I7 -2.64 -1.27 2.26; Ru(s) -0.09 0.21 -0.14; Ru(s) -4.23 -2.19 -0.16; Ru(s) -1.49 -2.17 -0.09; Ru(s) -2.83 0.19 -0.12; H(l) 2.87 -0.68 3.55; H(l) 1.36 2.77 1.89; H(l) -4.79 1.25 2.26"}, "notes": ["Some of the clean face's values are from a cell of another width."], "doubts": ["Some of these results are doubtful; see the notes after them."], "notes_on_the_results": {"doubts": ["In rev-vdW-DF2 2 of 4 starts of CH3CHI* didn't stay as they were. The lowest of those became CH3CH* + I*, 3.18 eV below the given state, which may be short-lived.", "In rev-vdW-DF2 1 of 3 starts of CH3CHI* on the clean face didn't stay as they were. The lowest of those became CH3CH* + I*, 3.35 eV below the given state, which may be short-lived."]}, "run_times": ["a search for a fragment's layers with the learned potential PET-MAD (226 atoms): 4,389 s on 16 vCPUs (AMD EPYC).", "anneals by molecular dynamics, and relaxations with a learned potential, and not DFT (142 atoms): 111 s on one shared H100.", "relaxations with a learned potential, and not DFT, 2 runs (142 to 149 atoms): 1 to 2 s each on one shared H100.", "rev-vdW-DF2 relaxation of a slab in our DFT code, 8 runs (142 to 149 atoms): 220 to 2,306 s each on 16 vCPUs (AMD EPYC, Intel Xeon).", "rev-vdW-DF2 single point on a slab in our DFT code, with a search for lower electronic states, 4 runs (142 to 149 atoms): 130 to 1,740 s each on 16 vCPUs (AMD EPYC, Intel Xeon).", "a search for a fragment's poses with the learned potential PET-MAD (107 atoms): 808 s on 16 vCPUs (AMD EPYC).", "a search for a fragment's poses among spectators with the learned potential PET-MAD (149 atoms): 812 s on 16 vCPUs (Intel Xeon).", "r²SCAN+rVV10 single point on a slab in our DFT code, with a search for lower electronic states, 2 runs (142 to 149 atoms): 298 to 704 s each on 16 vCPUs (AMD EPYC, Intel Xeon).", "optB88-vdW single point on a slab in our DFT code, with a search for lower electronic states, 2 runs (142 to 149 atoms): 106 to 191 s each on 16 vCPUs (AMD EPYC, Intel Xeon).", "RPBE single point on a slab in our DFT code, with a search for lower electronic states, 2 runs (142 to 149 atoms): 69 to 134 s each on 16 vCPUs (AMD EPYC, Intel Xeon).", "rev-vdW-DF2 force constants of an adsorbate by finite differences in our DFT code, 2 runs (149 atoms): 952 to 1,276 s each on 16 vCPUs (Intel Xeon)."]}